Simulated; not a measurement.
{"step": "cyclo[CH(SiCl)CHCHCHCH]* → cyclo[CH(Si)CHCHCHCH]* + Cl*", "face": "Ti₅Si₃(0001)", "about": "Part of a network of reactions for the thermal atomic layer deposition of Ti5Si3 on itself. The slab was cut from the crystal at rev-vdW-DF2's lattice (a = 7.444, c = 5.105 Å), and is 7.7 Å thick, with its lowest 53% of atoms held and Si and Ti outermost. In rev-vdW-DF2 it had the lowest surface energy of 13 endings of 3 low-index faces that aren't polar, each in its smallest cell, at chemical potentials midway between those of the film's equilibria with its two neighbouring solids. It's a magnet in rev-vdW-DF2, with up to 0.3 μB on an atom, and the learned potentials that proposed its structures take no spin. In rev-vdW-DF2's tests of this slab with Cl, CO and an adatom, a finer k-mesh than the energies' moved an energy of adsorption by up to 0.005 eV (0.2%), and more held layers by 0.08 eV (3.8%), where the percentages are of those energies' mean size. The moments lie in the slab's held underside, and the calculated crystal has none. They vary by a few μB a cell with the method and the k-mesh, at little cost in energy. r²SCAN+rVV10 would make the clean slab a stronger magnet, and 10 meV an atom lower than without spin, but that state isn't used.", "method": "Plane-wave PAW DFT in our DFT code. rev-vdW-DF2 made the structures and vibrations, from starts that learned potentials proposed, and r²SCAN+rVV10, optB88-vdW and RPBE are single points on those structures. optB88-vdW is close kin to rev-vdW-DF2, so their agreement shows little, and RPBE has no dispersion, so it binds large fragments too weakly. A star marks what is adsorbed. Each fragment is alone in its cell on a clean face, where a film that grows is crowded and rough. Energies are electronic, with no zero-point energy unless they say so. The slab is Ti54Si36, with its lowest 48 atoms held, in a cell of 1.44 nm² by 25 Å, with a dipole correction. Its k-mesh is 2×2 shifted for structures and 3×3 shifted for energies, which are extrapolated from a Gaussian smearing of 0.2 eV. Each energy had a search for lower electronic states. rev-vdW-DF2's also tested for a magnet, and the other methods have spin only where it found one. Wavenumbers are with the slab held still, so by the reduced mass the stretch of a bond to one of its atoms is too low, by up to about half where that atom is much the lighter. Reactants and products are each at their lowest found, and apart, from runs that aren't among those timed here. Atoms count as bonded within 1.22 times the sum of their covalent radii plus 0.1 Å, and hollows of different stacking aren't told apart.", "search": "The learned potential PET-MAD began 18 scans and 40 guesses with the bonds half made, and refined the lowest, which it also tried at 24 other places. Another learned potential climbed from 32 copies of the lowest tops. DFT tried 2 of the lowest paths, and a lower one may exist. Moves between sites and conformers are taken to be faster than the step. One calculator jumped between all these structures, which is the likely cause of any warning on its trajectory's energy.", "known_errors": ["Against 15 barriers of small molecules on Ru, Rh, Ir and NiAl, derived from measurements (three are those of functionals that match molecular beams, one of them RPBE), the mean absolute error was 0.41 eV (46% of the mean size) in rev-vdW-DF2, 0.50 (55%) in r²SCAN+rVV10, 0.35 (39%) in optB88-vdW and 0.16 (18%) in RPBE. On average rev-vdW-DF2 put the 7 from the gas 0.56 eV (77%) too low, the 5 splittings on the surface 0.29 eV (31%) too low and the 3 recombinations 0.28 eV (22%) too high. In rev-vdW-DF2, 29 differences between them of over 0.2 eV (0.87 on average) were 58% off, and 86% had the right sign. So rev-vdW-DF2 missed our pass mark (0.2 eV and 25%, with differences under 50% off and 85% right in sign). RPBE met it. Trends between faces are barely tested. No measured case had a halogen, a precursor or a large ligand, or was on Mo or a silicide.", "A random 162 steps were searched again on PET-MAD alone, about three times as hard and from another seed. In rev-vdW-DF2 its top was over 0.1 eV lower (about 14% of a typical barrier) in 24, and that much higher in 11. Only 10 of the lower ones were converged saddles that lead to the products, and those were at most 0.5 eV lower.", "As a test of the program alone, VASP made r²SCAN+rVV10 single points on the same structures for 1099 steps of smaller fragments without spin. Its barriers differed from our DFT code's by a mean 0.004 eV (0.6% of their mean size), and by at most 0.03."], "outcome": "The top is a saddle that was converged on DFT's forces, with a negative curvature along its mode. DFT relaxations from its two sides gave the structures before and after it. Those could stop at 0.05 eV/Å, so either may be a shelf and no true minimum.", "top_above_the_reactants_eV": {"rev-vdW-DF2": 0.02, "r²SCAN+rVV10": 0.05, "optB88-vdW": 0.01, "RPBE": 0.02, "range": "0.04 eV, of values near zero (0.04 eV without RPBE)"}, "reaction_energy_eV": {"rev-vdW-DF2": -1.25, "r²SCAN+rVV10": -1.3, "optB88-vdW": -1.31, "RPBE": -1.14, "range": "0.17 eV, 14% of their mean size (0.06 eV without RPBE)", "signs": "agree"}, "rates": {"about": "By transition-state theory, at kT/h over the highest in free energy of the top and the two sides, with no tunnelling, diffusion or count of equivalent paths. Where two fragments meet, a constant is per site, and is to be multiplied by both coverages. The adsorbate's atoms vibrate harmonically on a rigid slab, with imaginary modes and those under 50 cm⁻¹ raised to that, which understates the entropy of what is loosely bound.", "°C": [200, 300, 400], "forward": {"rev-vdW-DF2_zero_point_change_to_the_top_eV": -0.01, "rev-vdW-DF2_prefactor_over_the_top_at_300_°C_per_s": "3.1e+12", "log10_rate_constant_per_s": {"rev-vdW-DF2": [12.3, 12.4, 12.4], "r²SCAN+rVV10": [12.0, 12.1, 12.2], "optB88-vdW": [12.5, 12.5, 12.5], "RPBE": [12.4, 12.4, 12.4], "range": [0.5, 0.4, 0.3], "range_without_RPBE": [0.5, 0.4, 0.3]}}, "backward": {"rev-vdW-DF2_zero_point_change_to_the_top_eV": -0.02, "rev-vdW-DF2_prefactor_over_the_top_at_300_°C_per_s": "2.3e+12", "log10_rate_constant_per_s": {"rev-vdW-DF2": [-1.0, 1.4, 3.0], "r²SCAN+rVV10": [-1.7, 0.7, 2.4], "optB88-vdW": [-1.5, 1.0, 2.7], "RPBE": [0.2, 2.4, 3.8], "range": [1.9, 1.7, 1.4], "range_without_RPBE": [0.7, 0.7, 0.6]}}}, "in_rev-vdW-DF2": {"apart": {"cyclo[CH(SiCl)CHCHCHCH]*": "Cl to 1 Ti; Si to 2 Si and 3 Ti; C to 1 Ti (×2); C to 3 Ti; C to 1 Si and 1 Ti", "Cl*": "Cl to 3 Ti", "cyclo[CH(Si)CHCHCHCH]*": "Si to 1 Si and 3 Ti; C to 1 Ti (×2); C to 3 Ti; H to 1 Ti"}, "along_the_path": {"before": {"eV_against_the_top_on_the_structures_mesh": -0.02, "parting_Cl1–Si2_Å": 2.33, "bonded": "Cl to 1 Ti; Si to 2 Si and 3 Ti; C to 1 Ti (×2); C to 3 Ti; C to 1 Si and 1 Ti"}, "top": {"eV_against_the_top_on_the_structures_mesh": 0.0, "parting_Cl1–Si2_Å": 2.64, "bonded": "Cl to 1 Ti; Si to 2 Si and 3 Ti; C to 1 Ti (×2); C to 3 Ti; C to 1 Si and 1 Ti"}, "after": {"eV_against_the_top_on_the_structures_mesh": -1.29, "parting_Cl1–Si2_Å": 4.21, "bonded": "Cl to 3 Ti; Si to 3 Si and 3 Ti; C to 1 Ti (×2); C to 3 Ti; C to 1 Si and 1 Ti"}}, "at_the_top": {"bonds_to_the_slab_Å": {"Cl1–Ti(s)": [2.42], "Si2–Ti(s)": [2.39, 2.98, 3.05], "Si2–Si(s)": [2.47, 2.59], "C5–Ti(s)": [2.15], "C7–Ti(s)": [2.34, 2.4, 2.52], "C9–Ti(s)": [2.06], "C11–Si(s)": [2.13], "C11–Ti(s)": [2.6]}, "own_bonds_Å": {"Cl1–Si2": 2.64, "Si2–C3": 1.94, "C3–C5": 1.51, "C5–C7": 1.52, "C7–C9": 1.52, "C3–C11": 1.55, "C9–C11": 1.5}, "bader_charge_e": -1.94, "bader_charges_e": {"Cl1": -0.64, "Si2": 0.62, "C3": -0.56, "C5": -0.31, "C7": -0.47, "C9": -0.28, "C11": -0.42}, "work_function_eV": {"clean": 4.54, "with_it": 4.38}, "d_band_centre_of_the_bonded_atoms_when_clean_eV": 1.0, "moment_of_the_cell_μB": {"clean": 2.07, "with_it": 1.66}, "largest_move_of_a_slab_atom_Å": 0.38, "wavenumbers_cm-1": "65i 76 133 157 176 219 239 269 297 330 357 462 560 609 676 705 709 738 841 847 892 947 958 975 1001 1018 1101 1133 1165 1208 1243 2749 2928 3025 3042 3049", "structure_Å": "Cl1 0.00 0.00 2.49; Si2 2.04 -1.04 1.17; C3 3.47 -1.52 2.39; H4 3.25 -1.53 3.47; C5 4.46 -0.50 1.89; H6 4.46 0.49 2.36; C7 5.77 -1.17 1.56; H8 6.68 -0.67 1.97; C9 5.61 -2.61 2.00; H10 6.17 -3.00 2.85; C11 4.13 -2.84 1.89; H12 3.75 -3.77 2.32; Ti(s) -0.41 0.47 0.15; Ti(s) 1.69 -1.29 -1.18; Ti(s) 4.55 -0.32 -0.25; Si(s) 2.11 1.08 -0.10; Si(s) 3.41 -2.82 -0.11; Ti(s) 5.91 -3.00 0.00; Ti(s) 7.48 -0.37 -0.11"}}, "doubts": ["Some of these results are doubtful; see the notes after them."], "notes_on_the_results": {"doubts": ["cyclo[CH(SiCl)CHCHCHCH]* has no spin in r²SCAN+rVV10, which would make the slab a stronger magnet. Its energy includes rev-vdW-DF2's change with spin less the clean slab's, of -0.04 eV.", "cyclo[CH(SiCl)CHCHCHCH]* had the program's warning on its electronic state: changed order, unconfirmed state.", "Cl* has no spin in r²SCAN+rVV10, which would make the slab a stronger magnet. Its energy includes rev-vdW-DF2's change with spin less the clean slab's, of -0.03 eV.", "Cl* had the program's warning on its electronic state: unconfirmed state.", "cyclo[CH(Si)CHCHCHCH]* has no spin in r²SCAN+rVV10, which would make the slab a stronger magnet. Its energy includes rev-vdW-DF2's change with spin less the clean slab's, of -0.02 eV.", "cyclo[CH(Si)CHCHCHCH]* had the program's warning on its electronic state: unconfirmed state.", "The top has no spin in r²SCAN+rVV10, which would make the slab a stronger magnet. Its energy includes rev-vdW-DF2's change with spin less the clean slab's, of -0.03 eV.", "The top had the program's warning on its electronic state: changed order, unconfirmed state."]}, "run_times": ["a search for a fragment's poses with the learned potential PET-MAD (102 atoms): 1,129 s on 16 vCPUs (AMD EPYC).", "a search for a step's saddles with the learned potential PET-MAD (102 atoms): 938 s on 16 vCPUs (AMD EPYC).", "rev-vdW-DF2 search for a saddle and its ends in our DFT code, with the learned potential PET-MAD choosing the steps, 2 runs (102 atoms): 1,298 to 13,964 s each on 16 vCPUs (Intel Xeon).", "rev-vdW-DF2 relaxation of a slab in our DFT code (90 atoms): 360 s on 16 vCPUs (AMD EPYC).", "rev-vdW-DF2 single point on a slab in our DFT code, with a search for lower electronic states, 4 runs (90 to 102 atoms): 38 to 9,352 s each on 16 vCPUs (AMD EPYC, Intel Xeon).", "r²SCAN+rVV10 single point on a slab in our DFT code, with a search for lower electronic states, 2 runs (90 to 102 atoms): 334 to 434 s each on 16 vCPUs (Intel Xeon).", "optB88-vdW single point on a slab in our DFT code, with a search for lower electronic states (90 atoms): 889 s on 16 vCPUs (AMD EPYC).", "RPBE single point on a slab in our DFT code, with a search for lower electronic states (90 atoms): 1,175 s on 16 vCPUs (AMD EPYC).", "searches for saddles and their ends with a learned potential, and not DFT (102 atoms): 42 s on one shared H100.", "rev-vdW-DF2 single point on a slab in our DFT code, with a search for lower electronic states (102 atoms): 1,577 s on 32 vCPUs (Intel Xeon).", "optB88-vdW single point on a slab in our DFT code, with a search for lower electronic states (102 atoms): 632 s on 32 vCPUs (Intel Xeon).", "RPBE single point on a slab in our DFT code, with a search for lower electronic states (102 atoms): 1,102 s on 32 vCPUs (Intel Xeon).", "rev-vdW-DF2 force constants of an adsorbate by finite differences in our DFT code, 2 runs (102 atoms): 1,125 to 1,744 s each on 16 vCPUs (AMD EPYC, Intel Xeon)."]}